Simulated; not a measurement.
{"series": "on hydroxylated α-Al₂O₃(0001), with 15.3 bridging OH per nm²: first AlL₃ binds at O–H and loses L as HL; and in this step the radical OH replaces the grafted group's L, which leaves as a radical", "what_changes": "the ligand L", "about": "These values are gathered from the members' own records, and the series may have further members that aren't given here. A pair of members is compared in the methods that have both. The methods disagree on it if two put it in opposite orders, each by more than any stated margin, and it's otherwise too close to tell if one is within that margin. Signs are counted likewise. A percentage is null where the mean size is within the margin. Agreement between methods doesn't show that they're right.", "quantities": [{"quantity": "the reaction energy, in eV", "methods_and_checks": ["Plane-wave PAW DFT on slabs in VASP 6.6.1, with no zero-point terms. A learned potential proposed the structures, r²SCAN+rVV10 converged them, and any other method is a single point on those. This sort of step hasn't been checked against measurements. Where 17 of our saddles' energies from the gas were set against experiments, mostly for small molecules on silicon and metals, r²SCAN+rVV10 was off by 0.38 eV on average (70% of their mean size), and too low in 16. On the same structures the error was 0.30 eV (55%) in rev-vdW-DF2, 0.28 eV (51%) in RPBE. These checks, and any counts of repeated searches, are from calculations in our DFT code, another code. On our DFT code's structures for 81 cases, VASP's barriers and energies differed from that code's by a mean 0.016 eV in r²SCAN+rVV10 (1.4% of their mean size), by 0.009 eV or less in HSE06-D3(BJ) and RPBE (under 1%), and by 0.031 eV in rev-vdW-DF2 (3%). In the 38 quickest of 64 cases that were repeated whole, r²SCAN+rVV10's values differed by a median 0.013 eV (1%). But three of those searches ended with another path or site, and had values up to fourfold, or 1.5 eV, apart. RPBE has no dispersion term, so can put a state that dispersion binds, as it does a large adsorbed molecule, far too high. The methods' agreement is therefore also counted without it."], "members": [{"member": "Cl", "note": "Its own record lists a doubt.", "r²SCAN+rVV10": -0.46, "HSE06-D3(BJ)": -0.38, "rev-vdW-DF2": -0.58, "RPBE": -0.51}, {"member": "Me", "note": "Its own record lists a doubt.", "r²SCAN+rVV10": -2.39, "HSE06-D3(BJ)": -2.19, "rev-vdW-DF2": -2.35, "RPBE": -2.29}], "agreement": {"margin": 0.03, "all methods but RPBE": {"on_each_member's_sign": {"agree": 2, "disagree": 0}, "on_each_pair's_order": {"agree": 1, "disagree": 0}}, "all methods": {"on_each_member's_sign": {"agree": 2, "disagree": 0}, "on_each_pair's_order": {"agree": 1, "disagree": 0}}, "HSE06-D3(BJ) against r²SCAN+rVV10": {"on_each_member's_sign": {"agree": 2, "disagree": 0}, "on_each_pair's_order": {"agree": 1, "disagree": 0}, "mean_difference": 0.14, "mean_absolute_difference_as_percent_of_the_mean_size": 9.8, "mean_absolute_difference_in_changes_between_members_as_percent_of_their_mean_size": 6.2}, "rev-vdW-DF2 against r²SCAN+rVV10": {"on_each_member's_sign": {"agree": 2, "disagree": 0}, "on_each_pair's_order": {"agree": 1, "disagree": 0}, "mean_difference": -0.04, "mean_absolute_difference_as_percent_of_the_mean_size": 5.6, "mean_absolute_difference_in_changes_between_members_as_percent_of_their_mean_size": 8.3}, "RPBE against r²SCAN+rVV10": {"on_each_member's_sign": {"agree": 2, "disagree": 0}, "on_each_pair's_order": {"agree": 1, "disagree": 0}, "mean_difference": 0.025, "mean_absolute_difference_as_percent_of_the_mean_size": 5.3, "mean_absolute_difference_in_changes_between_members_as_percent_of_their_mean_size": 7.8}}}]}